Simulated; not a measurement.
{"formula": "CsSiB3O7", "space_group": "Pna2_1", "property": "elastic stiffness", "method": {"name": "r²SCAN, from the stresses under strains of about 1% with the atoms relaxed, at 0 K", "program": "dft", "known_error": "In our tests of r²SCAN on semiconductors and insulators without moments, the bulk modulus was typically 6% from the measured one (167 crystals), and the shear modulus 4%, mostly too high (57)."}, "notes": ["The constants are the independent ones, in Voigt's notation, with x along a and y in the plane of a and b.", "The first three moduli are a polycrystal's, as Hill's means of Reuss's and Voigt's bounds, and they give the sound speeds and the Debye temperature. The hydrostatic bulk modulus is a single crystal's, in the limit of zero pressure. The minimum conductivity is Cahill's estimate of what vibrations alone would carry in the same solid fully disordered, at high temperature, and isn't the crystal's.", "An elastically stable crystal can still have unstable vibrations.", "The remaining notes are on the crystal's structure and ground state.", "The gap in r²SCAN is typically 20 to 30% too narrow, by our tests."], "caution": "Some of these results are doubtful; see the notes after them.", "structure": {"cell": {"a": 9.286, "b": 10.051, "c": 6.953}, "sites": [["Cs", "4a", 0.0094, 0.181, 0], ["Si", "4a", 0.2347, 0.3874, 0.4859], ["B", "4a", 0.0423, 0.7084, 0.9571], ["B", "4a", 0.1608, 0.5527, 0.1867], ["B", "4a", 0.178, 0.5068, 0.8496], ["O", "4a", 0.0811, 0.6615, 0.151], ["O", "4a", 0.0953, 0.6127, 0.8083], ["O", "4a", 0.1073, 0.8385, 0.9222], ["O", "4a", 0.1133, 0.2777, 0.441], ["O", "4a", 0.2009, 0.5272, 0.3727], ["O", "4a", 0.2073, 0.47, 0.0395], ["O", "4a", 0.2407, 0.4266, 0.7144]], "relaxed_in": "r²SCAN", "starting_structure": "a measured one from the Crystallography Open Database"}, "values": {"bulk_modulus_GPa": 31.2, "shear_modulus_GPa": 20.2, "young_modulus_GPa": 49.9, "poisson_ratio": 0.23, "elastically_stable": true, "elastic_constants_GPa": {"C11": 67.4, "C12": 18.3, "C13": 22.5, "C22": 27.0, "C23": 16.7, "C33": 126, "C44": 34.6, "C55": 8.5, "C66": 24.5}, "density_g_per_cm3": 3.13, "hydrostatic_bulk_modulus_GPa": 25.1, "bulk_modulus_bounds_GPa": [25.1, 37.3], "shear_modulus_bounds_GPa": [16.1, 24.4], "universal_anisotropy_index": 3.0, "bulk_over_shear_modulus": 1.54, "young_moduli_along_x_y_z_GPa": [53.9, 21.1, 113], "linear_compressibilities_along_x_y_z_per_TPa": [5.29, 31.7, 2.79], "longitudinal_sound_speed_km_per_s": 4.31, "transverse_sound_speed_km_per_s": 2.54, "mean_sound_speed_km_per_s": 2.82, "debye_temperature_K": 352, "minimum_lattice_thermal_conductivity_W_per_m_K": 0.92}, "ground_state": {"method": "r²SCAN", "program": "dft", "energy_above_hull_meV_per_atom": 0, "magnetic_order": "none"}, "notes_on_the_results": {"notes": ["The crystal is so anisotropic that its polycrystal's moduli are only a rough guide."]}, "run_times": {"this_property": ["r²SCAN relaxation in a fixed cell for the elastic constants, 7 runs (48 atoms, 36 k-points): from 27 s (2 steps) to 59 s (7 steps) on 16 vCPUs (AMD EPYC), summing to 6.0 min."]}}